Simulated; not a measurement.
{"formula": "ScHfCu2Ge2", "space_group": "P3m1", "property": "orbital make-up of the electronic states", "method": {"name": "r²SCAN, with Löwdin's projections of the states", "program": "our DFT code", "known_error": "In our tests on 61 crystals, our DFT code and VASP agreed within 0.05 eV on a centre and 1 point on a share nine times in ten, but another choice of orbitals often changes a share by 10 to 60% of itself, and typically moves a centre by 0.1 eV, or by 0.3 for an early metal's d and 0.7 for a metal's p."}, "notes": ["Our DFT code projects the states on free atoms' orbitals, made orthogonal by Löwdin's method, and our own script averages over energy, so counts and shares are approximate.", "A shell's centre is the mean energy of the middle 80% of its filled states, over all its element's atoms, and its marks are the means around their 10% and 90% points. Its count includes its share of the bonds, so a formally empty shell has one too.", "Energies are from the Fermi level, and states are counted down to −12 eV, or −17 for Sc 3d, Hf 5d, Ge 4s and Ge 4p. A shell may have gaps between its marks, so its centre is a mean and needn't be a level. Weight in a distant band can pull a mark far out, and the centre too.", "Densities of states are of both spins, and are converged to about 5%, except beside narrow peaks and in dips. Those at the Fermi level are averaged over about 0.1 eV, so beside a steep edge they take in its tail.", "The rest of the states lies in shells that aren't named, such as most elements' outer s, or in no orbital, as between the atoms. Most metals' empty p shells aren't projected on, so their neighbours' counts and shares take in part of that weight.", "The d shell of Sc is wide enough to take in part of the neighbours' states, so its weight in the filled states and at the Fermi level can be too high.", "These states are calculated without spin–orbit coupling, which would split Hf 5d."], "values": {"filled_shells": {"Sc 3d": {"electrons_per_atom": 2.0, "centre_eV": -2.54, "lower_mark_eV": -6.8, "upper_mark_eV": -0.3}, "Hf 5d": {"electrons_per_atom": 3.2, "centre_eV": -3.08, "lower_mark_eV": -7.7, "upper_mark_eV": -0.6}, "Cu 3d": {"electrons_per_atom": 9.7, "centre_eV": -4.03, "lower_mark_eV": -4.9, "upper_mark_eV": -2.8}, "Ge 4s": {"electrons_per_atom": 1.4, "centre_eV": -9.71, "lower_mark_eV": -10.9, "upper_mark_eV": -5.3}, "Ge 4p": {"electrons_per_atom": 3.4, "centre_eV": -3.67, "lower_mark_eV": -6.1, "upper_mark_eV": -1.5}}, "states_at_the_fermi_level_per_eV_per_atom": 0.38, "mean_states_per_eV_per_atom_in_ranges_from_the_fermi_level": {"−1.5 to 0 eV": 0.32, "−0.3 to 0 eV": 0.36, "0 to 0.3 eV": 0.38, "0 to 1.5 eV": 0.46}, "shares_at_the_fermi_level_percent": {"Hf 5d": 38, "Sc 3d": 30, "Ge 4p": 14, "Cu 3d": 10, "Ge 4s": 1, "the rest": 8}, "states_at_the_fermi_level_per_eV_per_atom_of_its_element": {"Sc 3d": 0.68, "Hf 5d": 0.87, "Cu 3d": 0.11, "Ge 4s": 0.009, "Ge 4p": 0.15}}, "structure": {"cell": {"a": 4.155, "c": 6.443}, "sites": [["Sc", "1a", 0, 0, 0], ["Hf", "1a", 0, 0, 0.4994], ["Cu", "1b", "1/3", "2/3", 0.3091], ["Cu", "1c", "2/3", "1/3", 0.7973], ["Ge", "1b", "1/3", "2/3", 0.7318], ["Ge", "1c", "2/3", "1/3", 0.2301]], "relaxed_in": "r²SCAN", "starting_structure": "a calculated one from the Open Quantum Materials Database"}, "ground_state": {"method": "r²SCAN", "program": "our DFT code", "energy_above_hull_meV_per_atom": 50, "magnetic_order": "none"}, "notes_on_the_results": {"notes": ["Within 1.5 eV of the Fermi level the density of states, per eV and atom and averaged over about 0.1 eV, is highest (0.80) at +1.45 eV. Within 1.5 eV of the Fermi level it is lowest (0.14) at −0.65 eV."]}, "run_times": {"this_property": ["Our DFT code, r²SCAN single point with density of states (6 atoms, 600 k-points, 3,240-point k-mesh for the density of states): 25 s on 16 vCPUs (AMD EPYC)."]}}